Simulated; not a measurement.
{"formula": "BaSrFe4O8", "space_group": "P-31m", "property": "dielectric response", "method": {"name": "PBEsol+U (U = 3.5 eV on Fe) perturbation theory, at 0 K, in its magnetic order", "program": "dft", "known_error": "In our tests of PBEsol on magnetic insulators, nearly all with a U, the electronic permittivity was typically 17% above the measured one (17 crystals, whose mean errors ran from 5 to 40%), and the static one typically 15% off, mostly too high, and at worst by about 43% (19, many measured at room temperature)."}, "notes": ["The indices and the reflectance, at normal incidence, hold well below the gap and above the vibrations, and the polarisability is by Clausius and Mossotti's relation. A single permittivity is a mean over directions, and the single index and the reflectance follow from the mean electronic permittivity. The principal indices are listed lowest first, and the birefringence is their spread.", "Tensors have x along a and y in the plane of a and b, and a Born tensor is that of the atom at its site's listed position, with a row for each direction of the field. An element's sites are numbered in the structure's order.", "The listed frequencies are harmonic, at Γ and transverse, with each degenerate set given once. Stability away from Γ wasn't calculated.", "The remaining notes are on the crystal's structure and ground state.", "In our tests on oxides, the gap in r²SCAN with a U missed measured ones by 0.5 eV on average, and was about as often too wide as too narrow.", "r²SCAN+U can choose the wrong magnetic order, or give one to a crystal that really has none."], "caution": "The crystal's structure or ground state is in some doubt; see the notes after the results.", "values": {"static_permittivity": 24.1, "electronic_permittivity": 4.71, "ionic_permittivity": 19.4, "refractive_index": 2.17, "principal_refractive_indices": [2.043, 2.229, 2.229], "birefringence": 0.186, "reflectance_below_the_gap": 0.136, "electronic_polarisability_Å3_per_formula_unit": 27.0, "static_permittivity_tensor": [[30.7, 0, 0], [0, 30.7, 0], [0, 0, 11.0]], "electronic_permittivity_tensor": [[4.97, 0, 0], [0, 4.97, 0], [0, 0, 4.18]], "born_charges_e": [{"site": "Ba", "mean": 2.49, "tensor": [[2.94, 0, 0], [0, 2.94, 0], [0, 0, 1.61]]}, {"site": "Sr", "mean": 3.1, "tensor": [[2.46, 0, 0], [0, 2.46, 0], [0, 0, 4.39]]}, {"site": "Fe", "mean": 2.51, "tensor": [[2.83, 0.3, 0], [-0.3, 2.83, 0], [0, 0, 1.89]]}, {"site": "O1", "mean": -1.5, "tensor": [[-1.22, 0, 0], [0, -1.22, 0], [0, 0, -2.05]]}, {"site": "O2", "mean": -2.11, "tensor": [[-1.76, 0, 0.31], [0, -2.99, 0], [0.64, 0, -1.57]]}], "infrared_active_frequencies_cm-1": [42, 87, 110, 126, 184, 224, 233, 254, 478, 504, 596, 796], "permittivity_that_each_adds": [13.3, 0.96, 0.35, 1.59, 0.58, 0.54, 0.31, 0.0, 0.38, 0.55, 0.81, 0.06], "other_optical_frequencies_cm-1": [76, 142, 167, 226, 235, 292, 296, 336, 515, 551, 598, 612, 654, 754], "highest_polar_longitudinal_frequency_cm-1": 817}, "structure": {"cell": {"a": 5.457, "c": 8.085}, "sites": [["Ba", "1a", 0, 0, 0], ["Sr", "1b", 0, 0, 0.5], ["Fe", "4h", "1/3", "2/3", 0.2283], ["O", "2c", "1/3", "2/3", 0], ["O", "6k", 0.3389, 0, 0.2901]], "relaxed_in": "r²SCAN+U (U = 2.5 eV on Fe)", "starting_structure": "a measured one from the Crystallography Open Database"}, "ground_state": {"method": "r²SCAN+U", "program": "dft", "energy_above_hull_meV_per_atom": 0, "magnetic_order": "antiferromagnetic"}, "notes_on_the_results": {"notes": ["Perturbation theory here doesn't take r²SCAN+U with spin, so the crystal was relaxed again in PBEsol+U, with a U of 3.5 eV on Fe. These results are for that crystal, and the structure that is given is the one from which it began. The new cell is 1.9% smaller, and its gap on the k-mesh is 2.98 eV.", "Of the 19.4 that the ions add to the mean permittivity, 13.3 comes from the vibration at 42 cm⁻¹ (kinetic energy 63% Ba and 27% O) and 1.59 from that at 126 cm⁻¹ (70% Sr and 23% O). The polar vibrations' mean frequency, weighted by what each adds and taken over inverse squares, is 50 cm⁻¹.", "The lowest optical vibration's kinetic energy is 63% Ba and 27% O, and the highest one's 91% O.", "The structure's symmetry forbids piezoelectricity.", "The remaining notes are on the crystal's structure and ground state.", "Learned potentials relaxed some other structures of this formula and put them higher, and DFT didn't calculate them, so one may still be lower."]}, "run_times": {"this_property": ["PBEsol+U single point (14 atoms, 48 k-points, spin-polarised): 7 s on 4 vCPUs (AMD EPYC).", "PBEsol+U single point (14 atoms, 245 k-points, spin-polarised): 16 s on 16 vCPUs (AMD EPYC).", "PBEsol+U relaxation (14 atoms, 48 k-points, spin-polarised, 6 steps): 25 s on 4 vCPUs (AMD EPYC).", "PBEsol+U single point with band energies, 2 runs (14 atoms, 245 k-points, spin-polarised): 10 s (bands at 41 k-points) and 12 s (bands at 74 k-points) on 16 vCPUs (AMD EPYC).", "PBEsol+U DFPT Γ-point phonons, permittivity and Born charges with their ground state (14 atoms, 81 k-points, spin-polarised): 7.6 min on 16 vCPUs (AMD EPYC).", "Together these used 2.2 vCPU-hours."]}}